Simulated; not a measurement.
{"formula": "MgV2O6", "space_group": "Pbcn", "property": "Bader charges", "method": {"name": "r²SCAN, with Bader's analysis of the density", "program": "our DFT code", "known_error": "In our tests on over 100 crystals, our DFT code's and VASP's mean charges of an element differed by 0.01 e in the median, and by about 0.3 e at most, in perchlorates, where our DFT code's match a calculation with all the electrons."}, "notes": ["Sites are numbered by element in the order of the structure's list, and are given only where an element's atoms differ by 0.05 e or more.", "A Bader charge is not an oxidation state: in a salt it's usually smaller, and in an alloy it also counts how the atoms share the space.", "Our own script averages the atoms' charges, and gives any maximum of the density on a bond between two like atoms of a non-metal or metalloid to those atoms.", "The remaining notes are on the crystal's structure and ground state.", "A real form can lie above another if it is made at high pressure or temperature. DFT can also misrank two forms, as r²SCAN puts rutile above anatase, and hcp Co above bcc.", "In our tests on thirteen oxides of pentavalent V, the gap in r²SCAN was from 13% narrower than the measured one to 30% wider, and more often wider."], "caution": "The crystal's structure or ground state is in some doubt; see the notes after the results.", "values": {"mean_charges_e": {"Mg": 1.78, "V": 2.35, "O": -1.08}, "charges_of_unlike_sites_e": {"O1": -1.07, "O2": -1.12, "O3": -1.05}, "mean_basin_volumes_Å3": {"Mg": 4.7, "V": 6.4, "O": 12.2}}, "structure": {"cell": {"a": 13.549, "b": 5.571, "c": 4.799}, "sites": [["Mg", "4c", 0, 0.1828, 0.25], ["V", "8d", 0.1624, 0.3154, 0.7452], ["O", "8d", 0.0837, 0.1219, 0.6021], ["O", "8d", 0.0987, 0.401, 0.0476], ["O", "8d", 0.2464, 0.3618, 0.4021]], "relaxed_in": "r²SCAN", "starting_structure": "a calculated one from the Materials Project"}, "ground_state": {"method": "r²SCAN", "program": "our DFT code", "energy_above_hull_meV_per_atom": 21, "magnetic_order": "none"}, "notes_on_the_results": {"notes": ["The remaining notes are on the crystal's structure and ground state.", "The crystal lies 21 meV per atom above another structure of this formula, one built by analogy with a form of NiV₂O₆, in space group C2/c."]}, "run_times": {"this_property": ["Our DFT code, r²SCAN single point with Bader charges (36 atoms, 100 k-points): 10 s on 16 vCPUs (AMD EPYC)."]}}